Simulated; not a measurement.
{"formula": "Ca2Rh2In3Sn", "space_group": "Cm", "property": "orbital make-up of the electronic states", "method": {"name": "r²SCAN, with Löwdin's projections of the states", "program": "our DFT code", "known_error": "In our tests on 61 crystals, our DFT code and VASP agreed within 0.05 eV on a centre and 1 point on a share nine times in ten, but another choice of orbitals often changes a share by 10 to 60% of itself, and typically moves a centre by 0.1 eV, or by 0.3 for an early metal's d and 0.7 for a metal's p."}, "notes": ["Our DFT code projects the states on free atoms' orbitals, made orthogonal by Löwdin's method, and our own script averages over energy, so counts and shares are approximate.", "A shell's centre is the mean energy of the middle 80% of its filled states, over all its element's atoms, and its marks are the means around their 10% and 90% points. Its count includes its share of the bonds, so a formally empty shell has one too.", "Energies are from the Fermi level, and states are counted down to −12 eV, or −17 for In 5s, In 5p, Sn 5s and Sn 5p. A shell may have gaps between its marks, so its centre is a mean and needn't be a level. Weight in a distant band can pull a mark far out, and the centre too.", "Densities of states are of both spins, and are converged to about 5%, except beside narrow peaks and in dips. Those at the Fermi level are averaged over about 0.1 eV, so beside a steep edge they take in its tail.", "The rest of the states lies in shells that aren't named, such as most elements' outer s, or in no orbital, as between the atoms. Most metals' empty p shells aren't projected on, so their neighbours' counts and shares take in part of that weight.", "The empty d shell of Ca is projected on for the shares, and not for the counts.", "The d shell of Ca is wide enough to take in part of the neighbours' states, so its weight at the Fermi level can be too high.", "These states are calculated without spin–orbit coupling, which would split In 5p and Sn 5p."], "structure": {"cell": {"a": 10.519, "b": 4.392, "c": 7.697, "beta": 90.32}, "sites": [["Ca", "2a", 0, 0, 0], ["Ca", "2a", 0.1293, 0, 0.5017], ["Rh", "2a", 0.2767, 0, 0.992], ["Rh", "2a", 0.8491, 0, 0.5044], ["In", "2a", 0.415, 0, 0.2988], ["In", "2a", 0.4202, 0, 0.6946], ["In", "2a", 0.7129, 0, 0.1995], ["Sn", "2a", 0.7135, 0, 0.8026]], "relaxed_in": "r²SCAN", "starting_structure": "a calculated one from the Open Quantum Materials Database"}, "values": {"filled_shells": {"Rh 4d": {"electrons_per_atom": 8.6, "centre_eV": -2.12, "lower_mark_eV": -3.6, "upper_mark_eV": -1.0}, "In 5s": {"electrons_per_atom": 1.2, "centre_eV": -5.74, "lower_mark_eV": -8.1, "upper_mark_eV": -1.9}, "In 5p": {"electrons_per_atom": 2.3, "centre_eV": -2.69, "lower_mark_eV": -6.6, "upper_mark_eV": -0.4}, "Sn 5s": {"electrons_per_atom": 1.4, "centre_eV": -7.65, "lower_mark_eV": -9.1, "upper_mark_eV": -3.1}, "Sn 5p": {"electrons_per_atom": 2.9, "centre_eV": -2.93, "lower_mark_eV": -5.9, "upper_mark_eV": -0.5}}, "states_at_the_fermi_level_per_eV_per_atom": 0.48, "mean_states_per_eV_per_atom_in_ranges_from_the_fermi_level": {"−1.5 to 0 eV": 0.61, "−0.3 to 0 eV": 0.5, "0 to 0.3 eV": 0.44, "0 to 1.5 eV": 0.36}, "shares_at_the_fermi_level_percent": {"In 5p": 34, "Rh 4d": 26, "Ca 3d": 15, "Sn 5p": 12, "In 5s": 5, "Sn 5s": 1, "the rest": 8}, "states_at_the_fermi_level_per_eV_per_atom_of_its_element": {"Ca 3d": 0.28, "Rh 4d": 0.49, "In 5s": 0.059, "In 5p": 0.43, "Sn 5s": 0.051, "Sn 5p": 0.44}}, "ground_state": {"method": "r²SCAN", "program": "our DFT code", "energy_above_hull_meV_per_atom": 0, "magnetic_order": "none"}, "notes_on_the_results": {"notes": ["Within 1.5 eV of the Fermi level the density of states, per eV and atom and averaged over about 0.1 eV, is highest (0.97) at the lower end of that range. Within 1.5 eV of the Fermi level it is lowest (0.24) at +1.40 eV."]}, "run_times": {"this_property": ["Our DFT code, r²SCAN single point with density of states, 2 runs (8 atoms, 405 k-points, 2,304-point k-mesh for the density of states): 77 to 79 s each on 16 vCPUs (AMD EPYC).", "Of these, the runs added for the analysis of the shells (methods run: r²SCAN) used 21 vCPU-minutes.", "Of these, the runs added for the analysis of the Fermi level (methods run: r²SCAN) used 21 vCPU-minutes.", "A calculation may also rest on runs that weren't added for it."]}}